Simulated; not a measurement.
{"formula": "K3Zn2F7", "space_group": "I4/mmm", "property": "point defect", "of": {"defect": "Li on Zn's site"}, "method": {"name": "HSE06 supercell at one k-point, with the atoms held where r²SCAN left them after a search in PBEsol, and corrected for its size", "program": "VASP 6.6.1, with our DFT code for the band gap and the permittivities, and pydefect 0.10.1 for the correction", "known_error": "Only two deep acceptors' levels were checked, which were 0.06 and 0.13 eV deeper than measured; it binds localised holes less deeply than our study in r²SCAN, by up to 2 eV in the widest gaps."}, "notes": ["Charges from +1 to −1 were calculated, in a supercell of 108 atoms whose images lie 12.1 Å apart. There, at one mean-value k-point, away from Γ, VASP relaxed eight defect structures with PBEsol, and then, with r²SCAN, the best at each charge that the defect held. A relaxation stops, often at its first step in the second functional, once it is predicted to gain under 4 meV more in the first or 8 meV in the second, and that gain is counted. One that runs out of steps may have up to 50 meV left. The size correction (after Kumagai and Oba) uses a static permittivity of 5.9 to 8.2 by axis.", "Only the nearest neighbours are listed, so longer bonds may be left out.", "The remaining notes are on the crystal's structure and ground state.", "The gap of a halide in r²SCAN is typically 25 to 35% too narrow, by our tests."], "caution": "Some of these results are doubtful; see the notes after them.", "values": {"host_band_gap_eV": 6.63, "stable_charges": [0, -1], "further_charges_may_be_stable": true, "transition_levels": [{"charges": "0/-1", "above_valence_band_eV": null, "below_conduction_band_eV": null}]}, "structure": {"cell": {"a": 4.05, "c": 21.085}, "sites": [["K", "2a", 0, 0, 0], ["K", "4e", 0, 0, 0.1844], ["Zn", "4e", 0, 0, 0.4035], ["F", "2b", 0, 0, 0.5], ["F", "4e", 0, 0, 0.3083], ["F", "8g", 0, 0.5, 0.0949]], "relaxed_in": "r²SCAN", "starting_structure": "a measured one from the Crystallography Open Database"}, "ground_state": {"method": "r²SCAN", "program": "our DFT code", "energy_above_hull_meV_per_atom": 0, "magnetic_order": "none"}, "notes_on_the_results": {"notes": ["VASP then ran HSE06 on two of the defect's structures and on the perfect cell, with the atoms held. Those are the states that were stable in r²SCAN or might become so, and the hybrid hasn't tested any other charge. The valence-band top is the perfect cell's highest level, moved by r²SCAN's step from its k-point to the true top, and the gap of 6.6 eV is HSE06's by our DFT code.", "As the Fermi level rises through the gap, the defect's charge goes from 0 to −1. (0/−1) isn't settled: at a charge of 0, the study in r²SCAN, with self-interaction taken out, traps its hole, and the hybrid binds it less than that study does, and by under 0.6 eV if at all, on a structure from that study. It isn't known whether the defect can turn positive.", "Counting from the valence-band top, the study from r²SCAN's energies, in the same gap, has (0/−1) at 1.64 eV. That study's energy at a charge of 0 isn't plain r²SCAN's, whose self-interaction tends to spread a carrier. The trapped hole's energy is taken from its orbital, as calculated in the same structure without that carrier.", "At a charge of −1, it has 6 F at 2.03 to 2.10 Å, where Zn had 6 F at 2.01 to 2.04 Å.", "With self-interaction taken out, the study in r²SCAN traps a hole 1.64 eV from the valence-band top, at a charge of 0. Methods can differ by half an eV or more on such a carrier, even on one structure.", "These further numbers aren't settled. A state at a charge of 0 isn't counted, since a carrier is bound less than in r²SCAN with its self-interaction taken out. If it is counted, then by HSE06's own states, at 0 and −1, (0/−1) lies 0.15 eV above the valence-band top. The energy of so spread a hole depends on the cell. At its one k-point, the perfect crystal's highest filled level lies 0.16 eV below the valence-band top, and the hole gains up to 0.08 eV by exchange with itself.", "No starting structure put a second hole into the first one's distortion, so a state with two may lie lower than any here, which would deepen its level or add one.", "HSE06 often makes so wide a gap too narrow, by a few tenths of an eV or, in the widest, by over 2 eV, so levels may lie further from one edge or both than is given, and one just inside the true gap may be missed."]}, "run_times": {"this_property": ["Our DFT code, r²SCAN single point (12 atoms, 64 k-points): 5 s on 4 vCPUs (Intel Xeon 6975P-C).", "Our DFT code, HSE06 single point with band energies (12 atoms, 49 k-points, bands at 2 k-points): 28 s on 16 vCPUs (AMD EPYC).", "Our DFT code, r²SCAN single point with band energies (12 atoms, 147 k-points, bands at 4 k-points): 5 s on 4 vCPUs (Intel Xeon 6975P-C).", "Our DFT code, r²SCAN DFPT Γ-point phonons, permittivity and Born charges with their ground state (12 atoms, 64 k-points, further k-points of its own for the field's response): 53 s on 4 vCPUs (Intel Xeon 6975P-C).", "pydefect, finite-size charge corrections, 14 runs: 2 to 4 s each on 4 vCPUs (AMD EPYC), summing to 42 s.", "Its runs, timed or not, include those on the perfect crystal, and the semilocal search for the defect's structures."]}}